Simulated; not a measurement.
{"formula": "Ti4ZnAlN2", "space_group": "P-6m2", "property": "orbital make-up of the electronic states", "method": {"name": "r²SCAN, with Löwdin's projections of the states", "program": "our DFT code", "known_error": "In our tests on 61 crystals, our DFT code and VASP agreed within 0.05 eV on a centre and 1 point on a share nine times in ten, but another choice of orbitals often changes a share by 10 to 60% of itself, and typically moves a centre by 0.1 eV, or by 0.3 for an early metal's d and 0.7 for a metal's p."}, "notes": ["Our DFT code projects the states on free atoms' orbitals, made orthogonal by Löwdin's method, and our own script averages over energy, so counts and shares are approximate.", "A shell's centre is the mean energy of the middle 80% of its filled states, over all its element's atoms, and its marks are the means around their 10% and 90% points. Its count includes its share of the bonds, so a formally empty shell has one too.", "What a shell has below the lowest energy that is counted, as in the 2s bands of N, O and F, is left out, so its count can be short.", "In our tests against measurement (in arXiv:1505.05245 and arXiv:2007.11150), r²SCAN put the d states of Zn and Cd 1.6 to 3.2 eV too high.", "Energies are from the Fermi level, and states are counted down to −12 eV, or −17 for Zn 3d. A shell may have gaps between its marks, so its centre is a mean and needn't be a level. Weight in a distant band can pull a mark far out, and the centre too.", "Densities of states are of both spins, and are converged to about 5%, except beside narrow peaks and in dips. Those at the Fermi level are averaged over about 0.1 eV, so beside a steep edge they take in its tail.", "The rest of the states lies in shells that aren't named, such as most elements' outer s, or in no orbital, as between the atoms. Most metals' empty p shells aren't projected on, so their neighbours' counts and shares take in part of that weight."], "structure": {"cell": {"a": 2.987, "c": 13.471}, "sites": [["Ti", "2g", 0, 0, 0.3343], ["Ti", "2h", "1/3", "2/3", 0.1636], ["Zn", "1a", 0, 0, 0], ["Al", "1d", "1/3", "2/3", 0.5], ["N", "2i", "2/3", "1/3", 0.2472]], "relaxed_in": "r²SCAN", "starting_structure": "a calculated one from the Open Quantum Materials Database"}, "values": {"filled_shells": {"Ti 3d": {"electrons_per_atom": 2.8, "centre_eV": -2.4, "lower_mark_eV": -6.0, "upper_mark_eV": -0.4}, "Zn 3d": {"electrons_per_atom": 9.9, "centre_eV": -7.02, "lower_mark_eV": -7.3, "upper_mark_eV": -6.7}, "Al 3p": {"electrons_per_atom": 2.4, "centre_eV": -2.93, "lower_mark_eV": -6.7, "upper_mark_eV": -1.1}, "N 2p": {"electrons_per_atom": 4.1, "centre_eV": -5.54, "lower_mark_eV": -6.8, "upper_mark_eV": -4.5}}, "states_at_the_fermi_level_per_eV_per_atom": 0.38, "mean_states_per_eV_per_atom_in_ranges_from_the_fermi_level": {"−1.5 to 0 eV": 0.59, "−0.3 to 0 eV": 0.4, "0 to 0.3 eV": 0.45, "0 to 1.5 eV": 0.58}, "shares_at_the_fermi_level_percent": {"Ti 3d": 88, "Al 3p": 2, "N 2p": 2, "Zn 3d": 1, "the rest": 9}, "states_at_the_fermi_level_per_eV_per_atom_of_its_element": {"Ti 3d": 0.66, "Zn 3d": 0.015, "Al 3p": 0.051, "N 2p": 0.023}}, "ground_state": {"method": "r²SCAN", "program": "our DFT code", "energy_above_hull_meV_per_atom": 15, "magnetic_order": "none"}, "notes_on_the_results": {"notes": ["Within 1.5 eV of the Fermi level the density of states, per eV and atom and averaged over about 0.1 eV, is highest (1.12) at the upper end of that range. Within 1.5 eV of the Fermi level it is lowest (0.36) at −0.35 eV."]}, "run_times": {"this_property": ["Our DFT code, r²SCAN single point with density of states (8 atoms, 588 k-points, 3,125-point k-mesh for the density of states): 32 s on 4 vCPUs (AMD EPYC)."]}}